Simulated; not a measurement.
{"formula": "Ir2HfAl", "space_group": "I4/mmm", "property": "Mössbauer parameters", "of": {"nucleus": "193Ir"}, "method": {"name": "r²SCAN", "program": "dft", "known_error": "These runs use's own PAW data, which differ from the ground state's."}, "notes": ["Spin–orbit coupling is left out, which can move the gradients at and beside Ir and Hf. In our tests it moved some heavy elements' by next to nothing, and Bi's in Bi₂Se₃ by over half.", "The line was fitted to shifts from −2.26 to +0.26 mm/s, so one outside that range may be further off."], "structure": {"cell": {"a": 4.226, "c": 6.963}, "sites": [["Ir", "4d", 0, 0.5, 0.25], ["Hf", "2a", 0, 0, 0], ["Al", "2b", 0, 0, 0.5]], "relaxed_in": "r²SCAN", "starting_structure": "a calculated one from the Open Quantum Materials Database"}, "values": {"sites": {"Ir": {"isomer_shift_mm_per_s": 0.28, "quadrupole_splitting_mm_per_s": 1.61, "Vzz_1e21_V_per_m2": 10.4, "asymmetry": 0, "Vzz_axis": "along c"}}}, "ground_state": {"method": "r²SCAN", "program": "dft", "energy_above_hull_meV_per_atom": 0, "magnetic_order": "none"}, "notes_on_the_results": {"notes": ["The parameters are for atoms at rest. Velocities are for the γ ray of 73 keV. The splitting has the sign of eQVzz, for the ground level's tabulated quadrupole moment Q of +751 mb (Stone, IAEA, INDC(NDS)-0833, 2021).", "By Löwdin's projections in the DFT code, Ir's d orbitals hold 8.06 electrons, and dxy + dx²−y² − (dxz + dyz)/2 − dz² is −0.11, with z along the axis of Vzz. These counts move charge from anions to cations, so they compare only between sites with like neighbours, and to about 0.03 electron. A positive imbalance makes Vzz more positive, but uneven p orbitals, which aren't counted, often outweigh it.", "The isomer shift is against Ir metal, from the density at the nucleus by a straight line that is fitted to the measured shifts of 7 sites. So few sites make the known error itself unsure, and five of them are complex ions, which we calculated in salts of our own choice."]}, "run_times": {"this_property": ["r²SCAN single point with electric field gradients (4 atoms, 16,384 k-points): 2.1 min on 4 vCPUs (Intel Xeon).", "r²SCAN single point with electric field gradients on a coarser k-mesh as a check (4 atoms, 19×19×19 k-mesh): 60 s on 4 vCPUs (Intel Xeon).", "r²SCAN single point (4 atoms, 3,456 k-points): 22 s on 4 vCPUs (AMD EPYC).", "Together these used 14 vCPU-minutes."]}}